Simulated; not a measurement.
{"formula": "HfMoNi6", "space_group": "P-6m2", "property": "relaxed structure and formation energy", "method": {"name": "r²SCAN", "program": "dft", "known_error": "On alloys and other crystals with few anions or none in our tests, it missed measured formation enthalpies by 0.05 eV per atom and volumes by 1.5% on average. Its competing phases and elements may have used any of our builds. Put on one zero, their energies agreed within 0.13 meV per atom in nine of ten, but about one magnetic run in fifty ended in another state."}, "notes": ["A learned potential took the relaxation's first steps, and DFT finished it. No distortion of lower symmetry was looked for, except any that an order of spins or orbitals brings, so the crystal may be unstable against one.", "The values with spin–orbit coupling rest on a further run, with no atom moved. All the others leave it out.", "The hull is built from a list of measured and predicted phases of these elements, in the same method. Most of those were relaxed by a learned potential and then loosely by DFT, which in a few left the potential's cell as it was.", "In our tests the cohesive energies of 22 transition metals missed by 0.4 eV per atom on average, and a compound carries its elements' errors in proportion.", "The states at the Fermi level are averaged over about 0.1 eV.", "A label such as Ni1 counts that element's sites, in the structure's order.", "The formation energy is relative to hcp Hf, bcc Mo and ferromagnetic fcc Ni.", "Our list of phases has no other structure of this formula, so none was compared."], "structure": {"cell": {"a": 5.109, "c": 4.263}, "sites": [["Hf", "1a", 0, 0, 0], ["Mo", "1d", "1/3", "2/3", 0.5], ["Ni", "3j", 0.5002, 0.4998, 0], ["Ni", "3k", 0.8242, 0.1758, 0.5]], "relaxed_in": "r²SCAN", "before_relaxation": {"source": "a calculated one, made by putting other elements into a structure from the Materials Project or the Crystallography Open Database and relaxing it with the learned potential PET-OMat", "space_group": "P-6m2", "cell": {"a": 5.146, "c": 4.281}, "sites": [["Hf", "1a", 0, 0, 0], ["Mo", "1d", "1/3", "2/3", 0.5], ["Ni", "3j", 0.5005, 0.4995, 0], ["Ni", "3k", 0.8244, 0.1756, 0.5]]}}, "values": {"formation_energy_eV_per_atom": -0.236, "energy_above_hull_meV_per_atom": 41, "cohesive_energy_eV_per_atom": 5.23, "band_gap_eV": 0.0, "states_at_fermi_level_per_eV_per_atom": 0.62, "unenhanced_sommerfeld_coefficient_mJ_per_K2_per_mol_of_atoms": 1.47, "density_g_per_cm3": 10.8, "volume_Å3_per_atom": 12.05, "magnetic_order": "none", "formation_energy_with_spin_orbit_eV_per_atom": -0.24, "band_gap_with_spin_orbit_eV": 0.0, "states_at_fermi_level_with_spin_orbit_per_eV_per_atom": 0.62, "dimensions_of_bonding": 3, "is_polar": false, "nearest_neighbours_Å": {"Ni–Ni": 2.41, "Hf–Ni": 2.55, "Mo–Ni": 2.56}, "neighbours": {"Hf": "12 Ni (6 at 2.55 and 6 at 2.64 Å) [anticuboctahedron]", "Mo": "12 Ni (6 at 2.56 and 6 at 2.59 Å) [anticuboctahedron]", "Ni1": "8 Ni (2 at 2.55, 2 at 2.56 and 4 at 2.57 Å), 2 Hf at 2.55 Å and 2 Mo at 2.59 Å [anticuboctahedron]", "Ni2": "8 Ni (2 at 2.41, 4 at 2.57 and 2 at 2.70 Å), 2 Mo at 2.56 Å and 2 Hf at 2.64 Å [anticuboctahedron]"}, "shortest_distances_of_other_pairs_Å": {"Hf–Mo": 3.64}, "lowest_mixture_of_other_formulas": [{"formula": "MoNi3", "space_group": "Pmmn", "share_of_atoms": 0.5, "formation_energy_eV_per_atom": -0.054, "structure_is_from": "the Materials Project"}, {"formula": "HfNi3", "space_group": "P6_3/mmc", "share_of_atoms": 0.5, "formation_energy_eV_per_atom": -0.501}], "energy_above_that_mixture_meV_per_atom": 41}, "notes_on_the_results": {"notes": ["No lower state came from starting with parallel or opposed spins."]}, "run_times": {"relaxation_and_ground_state": ["r²SCAN single point, 10 runs: from 4 s (8 atoms, 392 k-points, light settings) to 2.2 min (16 atoms, 192 k-points, spin-polarised, light settings) on 4 vCPUs, summing to 5.7 min.", "r²SCAN relaxation (8 atoms, 576 k-points, 5 steps): 11 s on 4 vCPUs (AMD EPYC 9R45).", "r²SCAN single point with band energies (8 atoms, 576 k-points, bands at 209 k-points): 35 s on 4 vCPUs (Intel Xeon).", "r²SCAN single point with density of states (8 atoms, 252 k-points, 2,016-point k-mesh for the density of states): 28 s on 4 vCPUs (Intel Xeon Platinum 8488C).", "r²SCAN+SOC single point with density of states (8 atoms, 252 k-points, 2,016-point k-mesh for the density of states): 54 s on 4 vCPUs (AMD EPYC 9R45).", "Together these used 31 vCPU-minutes."]}}